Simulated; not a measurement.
{"formula": "NaAuNpTe3", "space_group": "Cmcm", "property": "magnetic ordering temperature, exchange couplings and magnons", "method": {"name": "r²SCAN+rVV10 fit to collinear orders' energies, with a classical Monte Carlo", "program": "The DFT code and UppASD 6.0.2", "known_error": "Our tests had too few crystals with such spins to give its error."}, "notes": ["The couplings are from the energies of collinear orders, with the relaxed crystal held. 12 runs were made, in cells of up to 24 atoms. The k-meshes have 32 to 81 points.", "The Curie–Weiss temperature is much rougher than an ordering temperature, and can have the wrong sign where couplings compete.", "With the same couplings, quantum spins S would have mean-field and Curie–Weiss temperatures (S + 1)/S times as large as these classical ones.", "The remaining notes are on the crystal's structure and ground state.", "A partly filled 5f shell has several states in r²SCAN, and a calculation can end in one that is up to 0.1 eV per atom above the lowest, with another gap and another ranking of the magnetic orders.", "The ground state's moments on neptunium are the spins alone, without the orbital moments that spin–orbit coupling brings. The real moments on neptunium, and their order, may be quite different, or they may vanish.", "Without spin–orbit coupling, a narrow gap in r²SCAN+rVV10 of a compound of Sb, Te, Hg or Tl can be too wide as well as too narrow.", "r²SCAN+rVV10 can choose the wrong magnetic order, or give one to a crystal that really has none."], "caution": "Some of these results are doubtful; see the notes after them.", "structure": {"cell": {"a": 4.292, "b": 14.727, "c": 11.233}, "sites": [["Na", "4c", 0, 0.2276, 0.25], ["Au", "4c", 0, 0.5295, 0.25], ["Np", "4a", 0, 0, 0], ["Te", "4c", 0, 0.91, 0.25], ["Te", "8f", 0, 0.3571, 0.5575]], "relaxed_in": "r²SCAN+rVV10", "starting_structure": "a calculated one from the Open Quantum Materials Database"}, "values": {"neel_temperature_K": null}, "ground_state": {"method": "r²SCAN+rVV10", "program": "dft", "energy_above_hull_meV_per_atom": 41, "magnetic_order": "antiferromagnetic"}, "notes_on_the_results": {"notes": ["The fit is too poor for any of the figures below to be given as a value. Such a misfit comes from couplings of more than two spins, from orbitals that are filled differently in different orders, or from longer couplings than could be fitted.", "They are fitted to E = −Σ J e·e over pairs of unit vectors, so a positive J favours parallel spins. There are 4 couplings, out to 7.7 Å, which take in those of longer bonds. Of the couplings, 3 are too small to tell from none, and taken as none. The model lacks a coupling between spins two steps apart along a row of neighbours, at 8.6 Å, which no order in a merely doubled cell can show. The fit misses the energies by 11 meV per spin, where those energies span 41 meV per spin. The spins are Np 3.1 μB, by the orders' net moments. Spin–orbit coupling is left out, and the functional describes the f moments of Np badly, so what follows may be far from the truth.", "The chief couplings in meV, each with the first atom's number of such neighbours and how their spins lie: Np–Np −10.4 (2 at 4.29 Å, opposed).", "All of one atom's couplings add up to: Np +20.8 meV. In such a sum each counts as positive where it favours this order. In the model, parallel spins lie 21 meV per spin above this order, with the structure held.", "In the model this order is stable against every small turn, so no spiral, canting or other order lies lower.", "In a classical Monte Carlo (UppASD) it orders at 2.0 K, against 80 K in mean field. Its couplings of over a twentieth of the strongest join the spins only into chains. The Monte Carlo's figure then rests on what little holds the order together, and on the shape of the sample that was simulated, so it isn't given as a value. Whether and where the real crystal orders would also depend on quantum fluctuations and on the anisotropy, which is left out. The Curie–Weiss temperature is −80 K for these classical spins.", "Magnons, by UppASD's linear spin-wave theory without anisotropy: their band is 14 meV wide, and long waves travel at 8.8 km/s in the fastest direction. The long waves' speed in the slowest direction couldn't be settled.", "The remaining notes are on the crystal's structure and ground state.", "The ground state's band edges weren't searched for again with spin–orbit coupling, so its gap with that may be too wide."]}, "run_times": {"this_property": ["r²SCAN+rVV10 single point, 12 runs (spin-polarised): from 73 s (12 atoms, 81 k-points) to 24 min (24 atoms, 32 k-points) on 16 vCPUs (Intel Xeon), summing to 78 min.", "UppASD, classical Heisenberg Monte Carlo temperature scan with the model's ground state and spin waves (4 spins and 4 couplings per cell, supercells of some thousands of spins): 29 s on 16 vCPUs (AMD EPYC).", "Together these used 21 vCPU-hours."]}}